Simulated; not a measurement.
{"formula": "Sn2P2O7", "space_group": "P2_1/c", "property": "elastic stiffness", "method": {"name": "r²SCAN, from the stresses under strains of about 1% with the atoms relaxed, at 0 K", "program": "dft", "known_error": "In our tests of r²SCAN on semiconductors and insulators without moments, the bulk modulus was typically 6% from the measured one (167 crystals), and the shear modulus 4%, mostly too high (57)."}, "notes": ["The constants are the independent ones, in Voigt's notation, with x along a and y in the plane of a and b.", "The first three moduli are a polycrystal's, as Hill's means of Reuss's and Voigt's bounds, and they give the sound speeds and the Debye temperature. The hydrostatic bulk modulus is a single crystal's, in the limit of zero pressure. The minimum conductivity is Cahill's estimate of what vibrations alone would carry in the same solid fully disordered, at high temperature, and isn't the crystal's.", "An elastically stable crystal can still have unstable vibrations.", "The values leave out spin–orbit coupling.", "The remaining notes are on the crystal's structure and ground state.", "The gap in r²SCAN is typically 20 to 30% too narrow, by our tests."], "caution": "Some of these results are doubtful; see the notes after them.", "structure": {"cell": {"a": 5.227, "b": 9.661, "c": 7.443, "beta": 115.21}, "sites": [["Sn", "4e", 0.3535, 0.1178, 0.6408], ["P", "4e", 0.116, 0.6079, 0.3917], ["O", "2a", 0, 0, 0], ["O", "4e", 0.0846, 0.2302, 0.171], ["O", "4e", 0.1033, 0.5367, 0.2047], ["O", "4e", 0.4147, 0.6454, 0.5359]], "relaxed_in": "r²SCAN", "starting_structure": "a calculated one from the Materials Project"}, "values": {"bulk_modulus_GPa": 25.9, "shear_modulus_GPa": 24.2, "young_modulus_GPa": 55.3, "poisson_ratio": 0.14, "elastically_stable": true, "elastic_constants_GPa": {"C11": 37.7, "C12": 29.0, "C13": 6.7, "C22": 77.8, "C23": 11.2, "C33": 58.5, "C44": 22.0, "C55": 28.9, "C66": 44.2, "C15": 5.0, "C25": 2.3, "C35": 19.1, "C46": 0.3}, "density_g_per_cm3": 4.02, "hydrostatic_bulk_modulus_GPa": 22.0, "bulk_modulus_bounds_GPa": [22.0, 29.8], "shear_modulus_bounds_GPa": [20.8, 27.5], "universal_anisotropy_index": 2.0, "bulk_over_shear_modulus": 1.07, "young_moduli_along_x_y_z_GPa": [26.3, 54.3, 44.7], "linear_compressibilities_along_x_y_z_per_TPa": [24.1, 1.53, 19.7], "longitudinal_sound_speed_km_per_s": 3.8, "transverse_sound_speed_km_per_s": 2.45, "mean_sound_speed_km_per_s": 2.69, "debye_temperature_K": 322, "minimum_lattice_thermal_conductivity_W_per_m_K": 0.78}, "measured": ["Measured on Sn2P2O7 (amorphous): density 4.009 g/cm³ (289.6 K, amorphous powder).", "Measured on Sn2P2O7 (phase not stated): density 4.009 g/cm³ (amorphous powder)."], "ground_state": {"method": "r²SCAN", "program": "dft", "energy_above_hull_meV_per_atom": 16, "magnetic_order": "none"}, "notes_on_the_results": {"notes": ["The crystal is so anisotropic that its polycrystal's bulk modulus, and what follows from that, is only a rough guide.", "The remaining notes are on the crystal's structure and ground state.", "The crystal lies 16 meV per atom above another structure of this formula, a measured one (COD 4000542) in space group P-1."]}, "run_times": {"this_property": ["r²SCAN relaxation in a fixed cell for the elastic constants, 9 runs (22 atoms, 60 k-points): from 15 s (5 steps) to 26 s (6 steps) on 16 vCPUs (AMD EPYC), summing to 2.9 min."]}}